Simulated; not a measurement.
{"fragment": "Ta(NH)F2", "formula": "TaHNF2", "face": "ε-TaN(10-11)", "about": "Part of a network of reactions for the thermal atomic layer deposition of TaN on itself. The slab was cut from the crystal at rev-vdW-DF2's lattice (a = 5.210, c = 2.913 Å), and is 9.2 Å thick, with its lowest 58% of atoms held and N outermost. In rev-vdW-DF2 it had the lowest surface energy of 12 endings with the film's own formula, of 4 low-index faces that aren't polar, each in its smallest cell. In rev-vdW-DF2's tests of this slab with Cl, CO and an adatom, a finer k-mesh than the energies' moved an energy of adsorption by up to 0.02 eV (0.7%), a wider cell (where the site was the same) by 0.006 eV (0.3%), and more held layers by 0.03 eV (1.1%), where the percentages are of those energies' mean size. Vibrations are taken on a rigid slab, so by the reduced mass the stretch of a bond to one of its N, other than H's, can be a quarter or more too low. The film is taken to be this form of the crystal, though it may grow in another, or be amorphous.", "method": "Plane-wave PAW DFT. rev-vdW-DF2 made the structures and vibrations, from starts that learned potentials proposed, and r²SCAN+rVV10, optB88-vdW and RPBE are single points on those structures. optB88-vdW is close kin to rev-vdW-DF2, so their agreement shows little, and RPBE has no dispersion, so it binds large fragments too weakly. A star marks what is adsorbed. Each fragment is alone in its cell on a clean face, where a film that grows is crowded and rough. Energies are electronic, with no zero-point energy unless they say so. The slab is Ta48N48, with its lowest 56 atoms held, in a cell of 1.12 nm² by 25 Å, with a dipole correction. Its k-mesh is 2×2 shifted for structures and 3×3 shifted for energies, which are extrapolated from a Gaussian smearing of 0.2 eV. Each energy had a search for lower electronic states. rev-vdW-DF2's also tested for a magnet, and the other methods have spin only where it found one. Free molecules and solids were relaxed in rev-vdW-DF2 too, in cells and meshes of their own, and each method has one cutoff for them and the slab. Atoms count as bonded within 1.22 times the sum of their covalent radii plus 0.1 Å, and hollows of different stacking aren't told apart. Wavenumbers are with the slab held still, so by the reduced mass the stretch of a bond to one of its atoms is too low, by up to about half where that atom is much the lighter.", "search": "The learned potential PET-MAD relaxed 112 starts, which were made by docking it at random sites. It then tried 64 changes to the lowest. Another learned potential relaxed 144 more starts. DFT relaxed 4 of the proposed structures.", "known_errors": ["Against 9 binding energies of H, O and small molecules on Ru, Rh and Ir, derived from measurements, the mean absolute error was 0.33 eV (29% of the mean size) in rev-vdW-DF2, 0.49 (43%) in r²SCAN+rVV10, 0.33 (29%) in optB88-vdW and 0.29 (25%) in RPBE. In rev-vdW-DF2, all of them were too strong. RPBE's error is mostly that of NH₃ and two alkanes, which it binds too weakly or not at all. In rev-vdW-DF2, 7 differences between them of over 0.2 eV (0.61 on average) were 25% off, and 100% had the right sign. So rev-vdW-DF2 missed our pass mark (0.2 eV and 25%, with differences under 50% off and 85% right in sign). Trends between faces are barely tested. No measured case had a halogen, a precursor or a large ligand, or was on Mo or a compound.", "In all 26 whole reactions that were checked against tabulated enthalpies (of metal halides, carbonyls and RuO₄), all four methods put the way from the gaseous precursor to the film too far uphill, by a mean 1.6 to 1.9 eV a molecule (47% to 57% of the mean size). Their spread doesn't show this error, and how it's shared among the steps is unknown.", "A random 75 early fragments were searched again, about three times as hard and from another seed. In rev-vdW-DF2 that found a state over 0.1 eV lower (3% of a mean formation energy) in 6 of them, by at most 0.8 eV. The larger ones among them had had about 50 to 65 starts on PET-MAD, where later ones have 112."], "first_starts_that_became_something_else_on_PET-MAD": {"Ta(NH)F* + F*": 2}, "formation_energy_eV": {"reaction": "Ta(solid) + 2 HF(g) + NH3(g) → Ta(NH)F2* + 2 H2(g)", "rev-vdW-DF2": -5.46, "r²SCAN+rVV10": -5.85, "optB88-vdW": -5.8, "RPBE": -4.48, "range": "1.37 eV, 25% of their mean size (0.39 eV without RPBE)", "signs": "agree"}, "in_rev-vdW-DF2": {"bonded": "Ta to 1 N and 4 Ta; F to 1 Ta; N to 2 Ta", "bonds_to_the_slab_Å": {"Ta1–N(s)": [2.08], "Ta1–Ta(s)": [2.72, 3.03, 3.33, 3.42], "F2–Ta(s)": [2.18], "N4–Ta(s)": [2.19, 2.35]}, "own_bonds_Å": {"Ta1–F2": 2.04, "Ta1–F3": 1.89, "Ta1–N4": 2.03, "N4–H5": 1.03}, "bader_charge_e": -0.59, "bader_charges_e": {"Ta1": 1.9, "F2": -0.73, "F3": -0.67, "N4": -1.46, "H5": 0.37}, "work_function_eV": {"clean": 4.28, "with_it": 4.08}, "d_band_centre_of_the_bonded_atoms_when_clean_eV": 0.9, "largest_move_of_a_slab_atom_Å": 0.17, "wavenumbers_cm-1": "79 95 118 130 171 200 271 286 453 458 537 624 701 784 3289", "poses_and_their_eV_above_it_on_the_structures_mesh": [["Ta to 1 N and 4 Ta; F to 1 Ta; N to 2 Ta", 0.0], ["Ta to 2 N and 4 Ta; F to 1 Ta; N to 2 Ta", 0.08], ["Ta to 2 N and 4 Ta; F to 1 Ta; N to 2 Ta", 0.14]], "structure_Å": "Ta1 0.00 0.00 1.30; F2 -1.04 -1.74 1.54; F3 1.31 0.93 2.30; N4 -1.48 1.32 0.91; H5 -2.11 1.66 1.66; Ta(s) 0.73 0.23 -1.31; Ta(s) -2.70 0.25 -0.78; Ta(s) -0.61 -2.35 -0.52; Ta(s) -0.57 2.74 -0.49; N(s) 1.13 -1.31 0.15"}, "run_times": ["a search for a fragment's poses with the learned potential PET-MAD (101 atoms): 415 s on 16 vCPUs (AMD EPYC).", "relaxations with a learned potential, and not DFT (101 atoms): 31 s on one shared H100.", "rev-vdW-DF2 relaxation of a slab, 5 runs (96 to 101 atoms): 72 to 500 s each on 16 vCPUs (AMD EPYC, Intel Xeon).", "rev-vdW-DF2 single point on a slab, with a search for lower electronic states, 4 runs (96 to 101 atoms): 51 to 1,043 s each on 16 vCPUs (AMD EPYC, Intel Xeon).", "r²SCAN+rVV10 single point on a slab, with a search for lower electronic states, 2 runs (96 to 101 atoms): 514 to 1,028 s each on 16 vCPUs (Intel Xeon).", "optB88-vdW single point on a slab, with a search for lower electronic states, 2 runs (96 to 101 atoms): 78 to 91 s each on 16 vCPUs (AMD EPYC).", "RPBE single point on a slab, with a search for lower electronic states, 2 runs (96 to 101 atoms): 153 to 302 s each on 16 vCPUs (Intel Xeon).", "rev-vdW-DF2 force constants of an adsorbate by finite differences in the DFT code (101 atoms): 1,823 s on 16 vCPUs (Intel Xeon)."]}